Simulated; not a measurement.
{"formula": "SbSeI", "space_group": "Pnma", "property": "infrared spectrum", "method": {"name": "r²SCAN+rVV10, from the harmonic vibrations at Γ and the Born charges, with the response to a field in r²SCAN", "program": "dft", "known_error": "In our tests of r²SCAN on 200 measured infrared and Raman lines of 41 crystals, half of the frequencies were within 1.6% and nine in ten within 7%, soft ones worst, but no intensity was compared with a measurement."}, "notes": ["By symmetry, the optical modes are 6Ag + 3B1g + 6B2g + 3B3g, seen in Raman spectra alone; 5B1u + 2B2u + 5B3u, seen in infrared spectra alone; and 3Au, seen in neither.", "Only a few kinds of bond are examined in naming a mode's motion, so it may also stretch others.", "The lines are at their harmonic, transverse frequencies. Stability away from Γ wasn't calculated. Intensities are areas, averaged over directions and for a mole of the formula as it's written. A relative one has the largest as 100, and is null where symmetry forbids the line. Brackets give the direction of the field that is absorbed. Only the main shares of the kinetic energy are given.", "The values leave out spin–orbit coupling.", "The remaining notes are on the crystal's structure and ground state.", "The gap in r²SCAN+rVV10 is typically 20 to 30% too narrow, by our tests.", "With spin–orbit coupling a gap in r²SCAN+rVV10 is usually too narrow, so it needn't be nearer the real one than the gap without."], "structure": {"cell": {"a": 8.833, "b": 4.14, "c": 10.506}, "sites": [["Sb", "4c", 0.1151, 0.25, 0.1293], ["Se", "4c", 0.3355, 0.25, 0.4539], ["I", "4c", 0.0158, 0.25, 0.6744]], "relaxed_in": "r²SCAN+rVV10", "starting_structure": "a measured one from the Crystallography Open Database"}, "values": {"infrared_active_lines": 12, "strongest_line_cm-1": 40, "its_intensity_km_per_mol": 438, "total_intensity_km_per_mol": 832, "highest_polar_longitudinal_frequency_cm-1": 223, "lines": [{"frequency_cm-1": 24, "symmetry": "Au", "relative_intensity": null, "raman_active": false, "kinetic_energy": "Sb 68%, Se 19%"}, {"frequency_cm-1": 32, "symmetry": "B3u (∥ a)", "relative_intensity": 0, "raman_active": false, "kinetic_energy": "I 47%, Sb 32%, Se 21%"}, {"frequency_cm-1": 40, "symmetry": "Ag", "relative_intensity": null, "raman_active": true, "kinetic_energy": "I 63%, Sb 26%"}, {"frequency_cm-1": 40, "symmetry": "B2u (∥ b)", "relative_intensity": 100, "raman_active": false, "kinetic_energy": "Sb 54%, I 45%"}, {"frequency_cm-1": 45, "symmetry": "B2g", "relative_intensity": null, "raman_active": true, "kinetic_energy": "I 66%, Sb 21%"}, {"frequency_cm-1": 47, "symmetry": "B1g", "relative_intensity": null, "raman_active": true, "kinetic_energy": "Sb 97%"}, {"frequency_cm-1": 48, "symmetry": "B1u (∥ c)", "relative_intensity": 3, "raman_active": false, "kinetic_energy": "Sb 56%, Se 33%"}, {"frequency_cm-1": 52, "symmetry": "B3g", "relative_intensity": null, "raman_active": true, "kinetic_energy": "Sb 92%"}, {"frequency_cm-1": 53, "symmetry": "Au", "relative_intensity": null, "raman_active": false, "kinetic_energy": "I 77%, Sb 21%"}, {"frequency_cm-1": 60, "symmetry": "B1u (∥ c)", "relative_intensity": 0, "raman_active": false, "kinetic_energy": "I 93%"}, {"frequency_cm-1": 63, "symmetry": "B2g", "relative_intensity": null, "raman_active": true, "kinetic_energy": "I 69%, Sb 24%"}, {"frequency_cm-1": 67, "symmetry": "Ag", "relative_intensity": null, "raman_active": true, "kinetic_energy": "I 66%, Sb 28%"}, {"frequency_cm-1": 71, "symmetry": "B1g", "relative_intensity": null, "raman_active": true, "kinetic_energy": "I 96%"}, {"frequency_cm-1": 72, "symmetry": "B3u (∥ a)", "relative_intensity": 2, "raman_active": false, "kinetic_energy": "I 56%, Sb 28%, Se 16%"}, {"frequency_cm-1": 74, "symmetry": "B3g", "relative_intensity": null, "raman_active": true, "kinetic_energy": "I 93%"}, {"frequency_cm-1": 98, "symmetry": "Ag", "relative_intensity": null, "raman_active": true, "kinetic_energy": "Sb 44%, I 41%"}, {"frequency_cm-1": 100, "symmetry": "B1u (∥ c)", "relative_intensity": 17, "raman_active": false, "kinetic_energy": "I 54%, Sb 24%, Se 21%"}, {"frequency_cm-1": 105, "symmetry": "B2g", "relative_intensity": null, "raman_active": true, "kinetic_energy": "Sb 50%, I 31%, Se 20%"}, {"frequency_cm-1": 106, "symmetry": "B3u (∥ a)", "relative_intensity": 2, "raman_active": false, "kinetic_energy": "I 58%, Sb 21%, Se 21%"}, {"frequency_cm-1": 117, "symmetry": "Ag", "relative_intensity": null, "raman_active": true, "kinetic_energy": "Sb 37%, Se 33%, I 30%"}, {"frequency_cm-1": 125, "symmetry": "Au", "relative_intensity": null, "raman_active": false, "kinetic_energy": "Se 79%", "motion": "stretches Sb–Se"}, {"frequency_cm-1": 126, "symmetry": "B2g", "relative_intensity": null, "raman_active": true, "kinetic_energy": "Se 43%, I 31%, Sb 25%"}, {"frequency_cm-1": 126, "symmetry": "B2u (∥ b)", "relative_intensity": 35, "raman_active": false, "kinetic_energy": "Se 76%, I 16%", "motion": "stretches Sb–Se"}, {"frequency_cm-1": 137, "symmetry": "B1g", "relative_intensity": null, "raman_active": true, "kinetic_energy": "Se 97%", "motion": "stretches Sb–Se"}, {"frequency_cm-1": 138, "symmetry": "B3g", "relative_intensity": null, "raman_active": true, "kinetic_energy": "Se 96%", "motion": "stretches Sb–Se"}, {"frequency_cm-1": 170, "symmetry": "Ag", "relative_intensity": null, "raman_active": true, "kinetic_energy": "Se 63%, Sb 36%", "motion": "stretches Sb–Se"}, {"frequency_cm-1": 177, "symmetry": "B1u (∥ c)", "relative_intensity": 20, "raman_active": false, "kinetic_energy": "Se 63%, Sb 37%", "motion": "stretches Sb–Se"}, {"frequency_cm-1": 181, "symmetry": "B3u (∥ a)", "relative_intensity": 1, "raman_active": false, "kinetic_energy": "Se 58%, Sb 42%", "motion": "stretches Sb–Se"}, {"frequency_cm-1": 183, "symmetry": "B2g", "relative_intensity": null, "raman_active": true, "kinetic_energy": "Sb 51%, Se 46%", "motion": "stretches Sb–Se"}, {"frequency_cm-1": 211, "symmetry": "Ag", "relative_intensity": null, "raman_active": true, "kinetic_energy": "Se 71%, Sb 29%", "motion": "stretches Sb–Se"}, {"frequency_cm-1": 215, "symmetry": "B2g", "relative_intensity": null, "raman_active": true, "kinetic_energy": "Se 71%, Sb 29%", "motion": "stretches Sb–Se"}, {"frequency_cm-1": 217, "symmetry": "B1u (∥ c)", "relative_intensity": 4, "raman_active": false, "kinetic_energy": "Se 58%, Sb 40%", "motion": "stretches Sb–Se"}, {"frequency_cm-1": 219, "symmetry": "B3u (∥ a)", "relative_intensity": 5, "raman_active": false, "kinetic_energy": "Se 60%, Sb 40%", "motion": "stretches Sb–Se"}]}, "measured": ["The measured highest Raman-active phonon that isn't an LO mode is 206 cm⁻¹, by Raman scattering, on a film (Caño et al., Small, 2025).", "A measured frequency includes anharmonicity, which a harmonic one leaves out, and a mode that the measurement doesn't see can lie higher."], "ground_state": {"method": "r²SCAN+rVV10", "program": "dft", "energy_above_hull_meV_per_atom": 0, "magnetic_order": "none"}, "notes_on_the_results": {"notes": ["The Born charges, as means over directions and each element's atoms, are 4.09 for Sb, −1.83 for Se and −2.26 for I. A line's dipole needn't follow from the mean Born charges, since their principal values run from 1.83 to 6.72 for Sb, from −3.42 to −0.50 for Se and from −3.30 to −0.75 for I."]}, "run_times": {"this_property": ["r²SCAN+rVV10 finite-difference Γ-point phonons with their ground state (12 atoms, 40 k-points): 3.6 min on 16 vCPUs (AMD EPYC).", "r²SCAN DFPT permittivity and Born charges with their ground state (12 atoms, 40 k-points, further k-points of its own for the field's response): 53 s on 16 vCPUs (AMD EPYC).", "Together these used 72 vCPU-minutes."]}}